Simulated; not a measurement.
{"formula": "ZnP2", "space_group": "P4_32_12", "property": "Raman spectrum", "method": {"name": "harmonic modes at Γ, from force constants, Born charges and Raman tensors by perturbation theory in r²SCAN, with Placzek's formula for a powder's areas at 532 nm and 300 K, off resonance", "program": "The DFT code, with our own scripts for the modes, their symmetries and their areas", "known_error": "In our tests on 40 insulators, half of 110 measured Raman lines were met within 1.4%, and nine in ten within 7%; the line of largest area was the one that is measured strongest in 8 of 10 crystals (whose spectra we took from memory), and no efficiency was set against a measured one."}, "notes": ["Strongest means of largest area. Widths aren't calculated, and a narrow line may stand taller.", "Only a few kinds of bond are examined in naming a mode's motion, so it may also stretch others.", "Polar modes are given at their transverse frequencies, with only the Raman area that is scattered within about 15 cm⁻¹ of those. Their longitudinal and oblique waves scatter at other frequencies, and are left out of the lines, the total and the shares.", "The remaining notes are on the crystal's structure and ground state.", "The gap in r²SCAN is typically 20 to 30% too narrow, by our tests."], "caution": "Some of these results are doubtful; see the notes after them.", "structure": {"cell": {"a": 5.059, "c": 18.432}, "sites": [["Zn", "8b", 0.1374, 0.3457, 0.1991], ["P", "8b", 0.0087, 0.0178, 0.374], ["P", "8b", 0.1808, 0.6967, 0.441]], "relaxed_in": "r²SCAN", "starting_structure": "a measured one from the Crystallography Open Database"}, "values": {"lines_allowed_by_symmetry": 44, "strongest_line_cm-1": 421, "strongest_line_percent_of_area": 19, "strongest_line_efficiency_1e-9_per_cm_per_sr": 580, "total_efficiency_1e-9_per_cm_per_sr": 3100, "lines": [{"frequency_cm-1": 60, "symmetry": "B1", "area_percent_of_strongest": "<1", "kinetic_energy_and_motion": "Zn 53%, P 47%"}, {"frequency_cm-1": 61, "symmetry": "B2", "area_percent_of_strongest": "<1", "kinetic_energy_and_motion": "Zn 57%, P 43%"}, {"frequency_cm-1": 61, "symmetry": "A1", "area_percent_of_strongest": 42, "kinetic_energy_and_motion": "Zn 56%, P 44%"}, {"frequency_cm-1": 89, "symmetry": "E", "area_percent_of_strongest": 10, "kinetic_energy_and_motion": "Zn 57%, P 43%"}, {"frequency_cm-1": 103, "symmetry": "E", "area_percent_of_strongest": 5, "kinetic_energy_and_motion": "Zn 68%, P 32%"}, {"frequency_cm-1": 112, "symmetry": "A1", "area_percent_of_strongest": 14, "kinetic_energy_and_motion": "Zn 86%"}, {"frequency_cm-1": 115, "symmetry": "B2", "area_percent_of_strongest": 35, "kinetic_energy_and_motion": "Zn 81%, P 19%"}, {"frequency_cm-1": 116, "symmetry": "E", "area_percent_of_strongest": 5, "kinetic_energy_and_motion": "Zn 83%, P 17%"}, {"frequency_cm-1": 127, "symmetry": "B1", "area_percent_of_strongest": 4, "kinetic_energy_and_motion": "Zn 89%"}, {"frequency_cm-1": 129, "symmetry": "E", "area_percent_of_strongest": "<1", "kinetic_energy_and_motion": "Zn 82%, P 18%"}, {"frequency_cm-1": 130, "symmetry": "B2", "area_percent_of_strongest": "<1", "kinetic_energy_and_motion": "Zn 85%, P 15%"}, {"frequency_cm-1": 133, "symmetry": "E", "area_percent_of_strongest": "<1", "kinetic_energy_and_motion": "Zn 74%, P 26%"}, {"frequency_cm-1": 135, "symmetry": "A1", "area_percent_of_strongest": 27, "kinetic_energy_and_motion": "Zn 83%, P 17%"}, {"frequency_cm-1": 137, "symmetry": "A1", "area_percent_of_strongest": 2, "kinetic_energy_and_motion": "P 80%, Zn 20%"}, {"frequency_cm-1": 158, "symmetry": "E", "area_percent_of_strongest": "<1", "kinetic_energy_and_motion": "P 75%, Zn 25%"}, {"frequency_cm-1": 174, "symmetry": "B1", "area_percent_of_strongest": "<1", "kinetic_energy_and_motion": "P 64%, Zn 36%"}, {"frequency_cm-1": 185, "symmetry": "B1", "area_percent_of_strongest": "<1", "kinetic_energy_and_motion": "Zn 86%"}, {"frequency_cm-1": 207, "symmetry": "B2", "area_percent_of_strongest": "<1", "kinetic_energy_and_motion": "P 88%"}, {"frequency_cm-1": 231, "symmetry": "E", "area_percent_of_strongest": 2, "kinetic_energy_and_motion": "Zn 51%, P 49%"}, {"frequency_cm-1": 236, "symmetry": "B2", "area_percent_of_strongest": 7, "kinetic_energy_and_motion": "P 63%, Zn 37%"}, {"frequency_cm-1": 248, "symmetry": "E", "area_percent_of_strongest": 2, "kinetic_energy_and_motion": "P 58%, Zn 42%"}, {"frequency_cm-1": 279, "symmetry": "A1", "area_percent_of_strongest": 20, "kinetic_energy_and_motion": "P 76%, Zn 24%"}, {"frequency_cm-1": 283, "symmetry": "E", "area_percent_of_strongest": "<1", "kinetic_energy_and_motion": "P 80%, Zn 20%"}, {"frequency_cm-1": 286, "symmetry": "B1", "area_percent_of_strongest": "<1", "kinetic_energy_and_motion": "P 83%, Zn 17%"}, {"frequency_cm-1": 325, "symmetry": "A1", "area_percent_of_strongest": 22, "kinetic_energy_and_motion": "P 86%"}, {"frequency_cm-1": 326, "symmetry": "E", "area_percent_of_strongest": "<1", "kinetic_energy_and_motion": "P 88%"}, {"frequency_cm-1": 331, "symmetry": "B1", "area_percent_of_strongest": 13, "kinetic_energy_and_motion": "P 92%"}, {"frequency_cm-1": 335, "symmetry": "B1", "area_percent_of_strongest": "<1", "kinetic_energy_and_motion": "P 93%"}, {"frequency_cm-1": 338, "symmetry": "E", "area_percent_of_strongest": "<1", "kinetic_energy_and_motion": "P 96%"}, {"frequency_cm-1": 338, "symmetry": "B2", "area_percent_of_strongest": 26, "kinetic_energy_and_motion": "P 87%"}, {"frequency_cm-1": 343, "symmetry": "E", "area_percent_of_strongest": 3, "kinetic_energy_and_motion": "P 87%"}, {"frequency_cm-1": 360, "symmetry": "A1", "area_percent_of_strongest": 46, "kinetic_energy_and_motion": "P 85%, Zn 15%"}, {"frequency_cm-1": 362, "symmetry": "E", "area_percent_of_strongest": "<1", "kinetic_energy_and_motion": "P 86%"}, {"frequency_cm-1": 363, "symmetry": "B2", "area_percent_of_strongest": "<1", "kinetic_energy_and_motion": "P 87%"}, {"frequency_cm-1": 421, "symmetry": "A1", "area_percent_of_strongest": 100, "kinetic_energy_and_motion": "P 99%; stretches P–P"}, {"frequency_cm-1": 422, "symmetry": "E", "area_percent_of_strongest": "<1", "kinetic_energy_and_motion": "P 98%; stretches P–P"}, {"frequency_cm-1": 423, "symmetry": "B1", "area_percent_of_strongest": 18, "kinetic_energy_and_motion": "P 97%; stretches P–P"}, {"frequency_cm-1": 452, "symmetry": "E", "area_percent_of_strongest": 5, "kinetic_energy_and_motion": "P 99%; stretches P–P"}, {"frequency_cm-1": 452, "symmetry": "B2", "area_percent_of_strongest": 27, "kinetic_energy_and_motion": "P 98%; stretches P–P"}, {"frequency_cm-1": 464, "symmetry": "B1", "area_percent_of_strongest": 23, "kinetic_energy_and_motion": "P 100%; stretches P–P"}, {"frequency_cm-1": 466, "symmetry": "E", "area_percent_of_strongest": 4, "kinetic_energy_and_motion": "P 100%; stretches P–P"}, {"frequency_cm-1": 466, "symmetry": "A1", "area_percent_of_strongest": 36, "kinetic_energy_and_motion": "P 100%; stretches P–P"}, {"frequency_cm-1": 468, "symmetry": "B2", "area_percent_of_strongest": 17, "kinetic_energy_and_motion": "P 100%; stretches P–P"}, {"frequency_cm-1": 475, "symmetry": "E", "area_percent_of_strongest": 8, "kinetic_energy_and_motion": "P 100%; stretches P–P"}], "optical_modes_by_where_symmetry_allows_them": {"Raman": "9A1 + 9B1 + 9B2", "infrared": "8A2", "Raman and infrared": "17E"}, "mean_electronic_permittivity": 9.01}, "ground_state": {"method": "r²SCAN", "program": "dft", "energy_above_hull_meV_per_atom": 0, "magnetic_order": "none"}, "notes_on_the_results": {"notes": ["In the vibration at 421 cm⁻¹, with the largest move of an atom taken as 0.1 Å, the first-order changes of length include +0.04 to +0.17 Å for P–P (2.17 to 2.22 Å long, and changing most at 2.22) and −0.08 to −0.01 Å for Zn–P (2.35 to 2.40 Å long, and changing most at 2.35).", "For the three strongest lines, the sites with at least 15% of the kinetic energy are: P2 (52%) and P1 (47%) in the A1 line at 421 cm⁻¹; P2 (57%), P1 (28%) and Zn (15%) in the A1 line at 360 cm⁻¹; Zn (56%), P2 (24%) and P1 (21%) in the A1 line at 61 cm⁻¹. An element's sites are numbered in the structure's order.", "With a least direct gap of only 1.75 eV in r²SCAN, the Raman strengths are rough, and in our test a gap of 1.2 eV gave ZnO the wrong strongest line. They grow fast as a gap narrows, so any error in the gap shows in them, and a laser of 2.33 eV that is near the real gap, or above it, gives other strengths, by resonance.", "A separate calculation of its harmonic spectrum, by frozen waves, found no imaginary mode at its own wavevectors."]}, "run_times": {"this_property": ["r²SCAN DFPT Γ-point phonons, permittivity and Born charges with their ground state (24 atoms, 32 k-points, further k-points of its own for the field's response): 2.4 min on 16 vCPUs (AMD EPYC).", "r²SCAN DFPT Raman tensors and χ⁽²⁾ with their ground state (24 atoms, 50 k-points, 192-point k-mesh for the density and further k-points of its own for the field's response): 4.0 min on 16 vCPUs (AMD EPYC).", "Together these used 1.7 vCPU-hours."]}}